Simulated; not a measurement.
{"formula": "Cu2MnSnSe4", "space_group": "I-42m", "property": "magnetic ordering temperature, exchange couplings and magnons", "method": {"name": "r²SCAN fit to collinear orders' energies, with a classical Monte Carlo", "program": "The DFT code and UppASD 6.0.2", "known_error": "On insulators in our tests, it came within a quarter of the measured ordering temperature for 8 of 17, and was mostly too high."}, "notes": ["These values belong to the calculated collinear order, which may well not be the real one, and another order would have others.", "The couplings are from the energies of collinear orders, with the relaxed crystal held. 12 runs were made, in cells of up to 32 atoms. The k-meshes have 24 to 75 points.", "The model leaves out anisotropy, which can hold a collinear order against a small gain.", "The Curie–Weiss temperature is much rougher than an ordering temperature, and can have the wrong sign where couplings compete.", "A coupling's neighbours are the number of such pairs that an atom of its first site has, on average.", "With the same couplings, quantum spins S would have mean-field and Curie–Weiss temperatures (S + 1)/S times as large as these classical ones.", "For Cr, Mn, Fe and Ni, r²SCAN's couplings are about 1.2 to 2.2 times too strong (judging by Alaei et al., arXiv:2504.15764). Classical spins order too low, which partly hides that in the temperature.", "The values leave out spin–orbit coupling.", "The remaining notes are on the crystal's structure and ground state.", "The ground state's band edges weren't searched for again with spin–orbit coupling, so its gap with that may be too wide. The ground state's two gaps alone don't show whether spin–orbit coupling has inverted the bands.", "r²SCAN can choose the wrong magnetic order, or give one to a crystal that really has none."], "caution": "Some of these results are doubtful; see the notes after them.", "values": {"neel_temperature_K": null, "mean_field_temperature_K": null, "curie_weiss_temperature_K": -55, "model_keeps_the_order": false, "magnon_bandwidth_meV": null, "mean_spins_with_what_they_induce_μB": {"Mn": 5.0}, "chief_couplings": [{"pair": "Mn–Mn", "distance_Å": 5.76, "neighbours": 4, "spins": "half opposed", "J_meV": -0.62}, {"pair": "Mn–Mn", "distance_Å": 7.01, "neighbours": 8, "spins": "half opposed", "J_meV": -0.37}, {"pair": "Mn–Mn", "distance_Å": 8.15, "neighbours": 4, "spins": "opposed", "J_meV": -2.24}]}, "structure": {"cell": {"a": 5.763, "c": 11.413}, "sites": [["Cu", "4d", 0, 0.5, 0.25], ["Mn", "2a", 0, 0, 0], ["Sn", "2b", 0, 0, 0.5], ["Se", "8i", 0.2468, 0.2468, 0.1362]], "relaxed_in": "r²SCAN", "starting_structure": "a calculated one from the Materials Project"}, "ground_state": {"method": "r²SCAN", "program": "dft", "energy_above_hull_meV_per_atom": 12, "magnetic_order": "antiferromagnetic"}, "notes_on_the_results": {"notes": ["They are fitted to E = −Σ J e·e over pairs of unit vectors, so a positive J favours parallel spins. There are 3 couplings, out to 8.2 Å, which take in those of longer bonds. The fit misses the energies by 0.68 meV per spin, where those energies span 12 meV per spin. So large a misfit could hide weak couplings that matter, so the results are rough.", "All of one atom's couplings add up to: Mn +8.95 meV. In such a sum each counts as positive where it favours this order. In the model, parallel spins lie 12 meV per spin above this order, with the structure held.", "Cooled in UppASD, the model ends in a spiral or canted state, 0.05 meV per spin below this order. That gain is 1.1% of the cooled state's energy. In that state the Mn–Mn pairs at 7.01 Å that are parallel in this order have a mean cosine of −0.14, and the Mn–Mn pairs at 7.01 Å that are opposed in this order have a mean cosine of −0.02. The gain is under twice what the fit misses its own energies by, so it doesn't show which state is really lower.", "In a classical Monte Carlo (UppASD) the cooled state orders at 17 K, against 35 K in mean field. Since that state isn't the collinear order that was calculated, neither of its temperatures is given as a value. The order's stiffness depends on distant couplings, which stand in for all longer ones, so the Monte Carlo's figure is rough.", "The remaining notes are on the crystal's structure and ground state.", "Calculated moments can open a gap as narrow as this crystal's in one that is really a metal, as r²SCAN's do in TaSe₂, though a real gap may also be wider."]}, "run_times": {"this_property": ["r²SCAN single point, 8 runs (spin-polarised): from 17 s (16 atoms, 64 k-points) to 4.9 min (32 atoms, 36 k-points) on 16 vCPUs, summing to 16 min.", "r²SCAN single point, 4 runs (16 atoms, spin-polarised): from 53 s to 1.9 min (both of those: 48 k-points) on 4 vCPUs (AMD EPYC), summing to 5.9 min.", "UppASD, classical Heisenberg Monte Carlo temperature scan with the model's ground state (2 spins and 16 couplings per cell, supercells of some thousands of spins): 32 s on 16 vCPUs (AMD EPYC).", "Together these used 4.8 vCPU-hours."]}}